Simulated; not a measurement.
{"material": "amorphous Al₅₀Ge₅₀ oxide", "nominal_atomic_percent": {"Al": 18.18, "Ge": 18.18, "O": 63.64}, "how_its_cells_were_made": "The learned potential PET-MAD-S 1.6 cooled 6 melts of about 99 atoms (starting temperature 3200 to 3900 K) at 71 to 87 K/ps, with its pressure corrected to DFT's, to 45% of their starting temperature, and then to 300 K in a few ps. VASP, in r²SCAN+rVV10 without spin, then relaxed each glass's atoms and volume at 0 K. Springs kept the hot anions from pairing. So fast a quench leaves more disorder than a real glass has, and the composition may really crystallise or unmix.", "cell": "Number 6 of 6. One cell's values scatter about the glass's.", "atoms_in_the_cell": {"Al": 18, "Ge": 18, "O": 63}, "structure": {"method": "A learned potential's quench, last relaxed in r²SCAN+rVV10 by our DFT code.", "cubic_cell_side_angstrom": 10.479, "positions_angstrom": {"Al": [[6.38, 3.65, 0.12], [2.28, 4.49, 4.37], [5.41, 3.54, 7.82], [1.64, 9.56, 10.4], [2.79, 1.88, 2.44], [3.3, 6.03, 7.39], [1.2, 9.82, 3.41], [3.93, 7.61, 3.73], [8.73, 5.28, 1.81], [3.7, 10.46, 4.17], [9.52, 8.49, 0.55], [7.24, 0.22, 10.31], [8.83, 5.43, 4.64], [5.07, 1.07, 1.12], [0.51, 1.89, 8.78], [6.12, 8.63, 5.34], [5.13, 8.32, 1.01], [4.61, 0.67, 6.78]], "Ge": [[3.91, 8.9, 8.95], [3.26, 3.5, 10.15], [8.83, 2.38, 3.49], [8.88, 5.65, 9.66], [1.08, 4.21, 1.74], [1.7, 9.97, 7.02], [0.18, 5.88, 6.76], [2.43, 3.23, 7.45], [7.99, 8.11, 2.97], [10.24, 0.86, 1.02], [6.67, 7.5, 8.77], [7.26, 9.83, 7.54], [5.84, 5.38, 5.42], [0.03, 2.76, 6.01], [9.69, 8.76, 5.7], [8.14, 2.39, 8.11], [4.08, 5.11, 2.28], [5.98, 2.41, 4.9]], "O": [[10.2, 5.79, 8.47], [2.17, 2.5, 9.19], [4.02, 2.36, 7.44], [7.81, 8.59, 4.66], [2.81, 4.7, 8.42], [4.26, 0.75, 2.59], [0.61, 3.38, 7.61], [0.51, 8.3, 10.22], [2.05, 3.25, 5.66], [7.51, 6.03, 8.58], [7.27, 1.73, 3.93], [8.7, 6.91, 0.4], [10.25, 4.95, 0.89], [3.41, 5.8, 3.9], [6.5, 8.08, 7.1], [4.85, 5.09, 6.91], [9.65, 6.92, 5.66], [0.9, 4.86, 3.34], [3.61, 7.64, 7.78], [5.47, 4.03, 4.36], [8.41, 6.38, 3.18], [1.88, 5.89, 6.27], [4.28, 7.0, 2.02], [8.87, 10.24, 0.41], [7.89, 4.59, 0.37], [6.61, 8.1, 1.98], [10.3, 2.14, 4.38], [1.18, 2.45, 1.59], [3.18, 10.22, 6.12], [2.13, 0.83, 3.75], [5.75, 10.02, 0.57], [4.93, 10.19, 8.33], [7.36, 0.84, 8.57], [9.4, 2.41, 9.33], [7.5, 5.28, 5.75], [4.9, 9.13, 4.17], [9.08, 1.81, 1.88], [0.87, 1.06, 7.16], [4.6, 1.37, 5.05], [8.89, 9.66, 6.97], [4.87, 3.86, 9.55], [2.65, 4.77, 0.85], [10.33, 9.78, 4.49], [0.68, 0.65, 10.0], [0.99, 10.19, 1.68], [6.52, 1.89, 0.49], [5.37, 6.97, 4.89], [7.5, 9.0, 9.21], [5.48, 4.44, 1.54], [9.47, 8.62, 2.3], [5.26, 7.6, 9.79], [0.76, 8.56, 6.67], [6.98, 3.52, 8.75], [3.68, 2.14, 0.75], [3.4, 9.0, 0.22], [8.65, 4.12, 3.27], [6.22, 10.32, 6.18], [3.16, 3.55, 3.05], [6.35, 2.62, 6.6], [10.06, 4.56, 5.67], [2.31, 9.78, 8.67], [8.87, 2.28, 6.55], [2.54, 8.73, 3.68]]}}, "density": {"method": "The volume that VASP's r²SCAN+rVV10 gave after the learned potential's quench.", "known_error": "It was 4% from the measured density (root mean square) in 45 oxide glasses and dense films.", "g_per_cm3": 4.04}, "thermal_conductivity": {"method": "Calculated by the harmonic theory of Allen and Feldman, in r²SCAN+rVV10 without spin, by our plane-wave PAW DFT code. That relaxed the cell's atoms again at its volume, to 0.003 eV/Å, and found its force constants by perturbation theory, at 500 eV and Γ. They were interpolated to 4×4×4 wavevectors, with the long-ranged forces of the Born charges. A mode's diffusivity sums its couplings to the others by the heat flux, and we gave that sum's delta function a Gaussian's standard deviation of 1.4 meV, which is four spacings of the lower half of the modes. The modes have Bose–Einstein statistics, and the structure is frozen at every temperature. Anharmonicity, the long free paths of sound waves, any electrons' heat and a film's interfaces are left out.", "known_error": "It usually reads low, and it failed its check on films. For about 55 bulk oxide glasses at room temperature, it gave a median 0.8 of the measured value, and 0.65 to 1.1 for eight in ten. About a quarter of those were measured as diffusivities, which we multiplied by our own heat capacities. For 19 oxide and nitride films the median was 0.8 too, but that range was 0.5 to 1.6, and it predicted the changes between one laboratory's films no better than assuming none. In–Zn and In–Ga–Zn oxides read 0.45 to 0.75, and no oxide of Hf or Zr could be checked. Other temperatures are nearly unchecked, and the cold values can be much lower still, as Si₃N₄'s was at 100 K.", "at_300_k_w_per_m_k": 0.971, "along_x_y_and_z_at_300_k_w_per_m_k": [1.03, 0.918, 0.97], "by_temperature_w_per_m_k": {"100 K": 0.456, "150 K": 0.65, "200 K": 0.791, "250 K": 0.895, "300 K": 0.971, "400 K": 1.07, "500 K": 1.13, "600 K": 1.17}}, "dielectric_response": {"method": "Perturbation theory in r²SCAN+rVV10 by our DFT code, on a shifted 2×2×2 mesh, with the ions' part from the harmonic modes at Γ. One soft mode can dominate that part in a cell.", "known_error": "These weren't themselves checked against measurements. In 356 oxide cells both constants were a median 2% above those of a method in VASP, whose static constant erred by about 25% against measured oxides. That one was 1.6 to 1.8 times too high for five of nine films with much La or Zr, and only 0.4 to 0.6 of the four highest measured constants, those of Nb₂O₅, SrTa₂O₆, LaLuO₃ and a bismuth borate.", "electronic_dielectric_constant": 3.1, "static_dielectric_constant": 10.1, "mean_born_charges_e": {"Al": 2.9, "Ge": 3.5, "O": -1.83}}, "run_times": ["r²SCAN+rVV10 relaxation, perturbation theory with a field and Allen–Feldman sums in our DFT code (99 atoms): 387 s on 16 vCPUs (AMD EPYC)."]}